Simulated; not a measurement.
{"material": "A free film of polar orthorhombic (Pca2₁) ZrO2 with (111) faces, 3 layers of cations thick, in a 1×2 cell, at its crystal's own lattice, with 1 × (O²⁻ added on the polarisation's positive face and O²⁻ taken off on its negative one) in the cell", "series": ["A free film of polar orthorhombic (Pca2₁) ZrO2 with (111) faces, in a 1×2 cell, at its crystal's own lattice, with 1 × (O²⁻ added on the polarisation's positive face and O²⁻ taken off on its negative one) in the cell. What changes is the thickness.", "A free film of a compound in the phase polar orthorhombic (Pca2₁) with (111) faces, 3 layers of cations thick, in a 1×2 cell, at its crystal's own lattice, with 1 × (O²⁻ added on the polarisation's positive face and O²⁻ taken off on its negative one) in the cell. What changes is the compound."], "method": "Plane-wave PAW DFT in VASP 6.6.1, with static nuclei and a 600 eV cutoff, on a neutral periodic film of Zr24O48 with 14 Å of vacuum and a dipole correction. It was cut from the crystal's r²SCAN+rVV10 structure (indexed on a cell of 5.273, 5.062 and 5.085 Å at 90.0°, 90.0° and 90.0°), with a face of 7.175 × 14.619 Å at 60.8°. Energies are on a 1×1 k-mesh that is shifted off Γ. Levels are on a 2×1 one with Γ, which can miss a band's edge, and so are HSE06's energies, as differences from r²SCAN+rVV10's. One-shot HSE06 is HSE06's energy and levels on r²SCAN+rVV10's orbitals, without self-consistency. There is no vibrational energy, substrate or electrode. The learned potential PET-MAD, with an electrostatic term of ours, relaxed 738 arrangements of a face on 1 cut of the crystal, with the inside held, and then 30 whole films. It also relaxed 5 starts made from the forms that like films take at another thickness or strain, in a smaller cell or in a like compound. With steps from PET-MAD, r²SCAN+rVV10 relaxed 5 structures, and this is the lowest that keeps the phase. The others ended +0.36, +0.51, +0.62 and +0.63 eV from it. No larger cell was searched, and no other phase unless this film or a like one fell into it. Its cations were cut only as they can be in the face's smallest cell. Every atom was free, with no symmetry. The other functionals' values are single points on that structure and on its crystal's. By our own marks, a film keeps its phase if at most a twentieth of its middle layers' bonds break, as few are new, and as vectors they lie within 0.35 Å of the crystal's on average. A bond that moves by over 1.2 Å counts as broken.", "known_errors": ["We have no measured energy for this sort of ending.", "The crystals' ionisation energies in HSE06, one-shot or self-consistent, against 9 from photoemission on oxides and GaN: 7% off on average (our mark is 10%), and 3 are too large in size; the changes between them are 71% off (mark 50%), and 24 of 27 go the right way. This missed our marks.", "A search with twice the effort, from another seed, found a lower form, by over 0.02 J/m², in 3 of 34 films with an ending or moved ions that keep their phase. The largest gain was 0.09 J/m², or 8% of their mean surface energy.", "The records give the forms so found, but a film with no such start may have missed as much.", "In PBEsol, Quantum ESPRESSO's energies for each area differ from VASP's by 1.1% on average, in 82 of our bare films.", "On average over the 319 of our bare ZrO2 films that had both, one-shot HSE06 differs from self-consistent HSE06 by 0.2% in the energy for each area, +0.05 eV (+0.6%) in the ionisation energy and +0.12 eV (+2.4%) in the gap."], "thickness_at_the_crystal's_density_nm": 0.89, "r²SCAN+rVV10_phase": "Of the 106 bonds that its middle has as cut, it has broken 2, and it has made 1 new. As vectors they lie 0.29 Å from the crystal's. The coordination there is 6.5. So it keeps its phase.", "energies": {"about": "The film's energy over that of its crystal, for the area of its two faces, so it's their mean.", "surface_energy_J_per_m2": {"r²SCAN+rVV10": 1.493, "r²SCAN": 1.261, "PBEsol": 1.206, "LDA": 1.451, "one-shot HSE06": 1.169, "HSE06": 1.168, "spread_as_percent_of_the_main_value": 22}, "the_compound's_usual_phase": "monoclinic (P2₁/c)", "the_film's_energy_over_that_phase's_crystal_meV_per_cation": {"r²SCAN+rVV10": 745.7, "r²SCAN": 650.3, "PBEsol": 626.2, "LDA": 730.9, "one-shot HSE06": 619.1, "HSE06": 618.9}, "its_own_crystal's_part_of_that_meV_per_cation": {"r²SCAN+rVV10": 34.8, "r²SCAN": 50.0, "PBEsol": 52.3, "LDA": 40.1, "one-shot HSE06": 62.4, "HSE06": 62.7}, "energy_of_the_change_from_the_bare_film_eV": {"for": "each pair of charges", "r²SCAN+rVV10": -0.318, "r²SCAN": -0.356, "PBEsol": -0.305, "LDA": -0.112, "one-shot HSE06": -0.264, "HSE06": -0.26, "methods_agree_on_the_sign": "yes"}}, "r²SCAN+rVV10_stress": {"about": "The film's stress beyond its crystal's, as the mean of its two faces. It's positive where a face would shrink, and x is along the cell's first axis.", "surface_stress_N_per_m": {"xx": 3.88, "yy": 3.32, "xy": -0.62}}, "r²SCAN+rVV10_polarisation": {"the_crystal's_bound_charge_by_formal_charges": "1.82 e on each face of the cell (32 μC/cm²), positive on the bottom", "opposite_charge_of_the_moved_ions_e": 2, "cations'_mean_shift_against_the_anions_along_x_y_and_the_normal_A": {"in_the_crystal": [0.205, -0.115, -0.169], "in_the_film's_middle": [0.192, -0.133, -0.165]}, "about_that_shift": "The film's is the crystal's, plus the mean change in each middle cation's offset from the centre of the 8 anions that are its nearest in the unstrained crystal. ", "that_shift_in_the_middle_along_the_crystal's_as_percent_of_it": 99}, "levels_eV": {"the_top's_vacuum_over_the_bottom's": {"r²SCAN+rVV10": -0.12, "r²SCAN": -0.12, "PBEsol": -0.11, "LDA": -0.11, "HSE06": -0.15}, "about_the_edges": "Against the vacuum beside each face. The film's own edges are its last filled and first empty levels, wherever in the film they lie. The crystal's edges are those of the bulk, placed by the mean potential at the middle layers' cations, so they leave out surface states and confinement.", "the_film's_own_edges": {"r²SCAN+rVV10": {"top": {"ionisation_energy": 6.83, "electron_affinity": 2.71}, "bottom": {"ionisation_energy": 6.95, "electron_affinity": 2.83}, "gap": 4.12}, "one-shot HSE06": {"top": {"ionisation_energy": 7.58, "electron_affinity": 2.24}, "bottom": {"ionisation_energy": 7.69, "electron_affinity": 2.36}, "gap": 5.33}, "HSE06": {"top": {"ionisation_energy": 7.5, "electron_affinity": 2.29}, "bottom": {"ionisation_energy": 7.66, "electron_affinity": 2.44}, "gap": 5.21}}, "the_crystal's_edges": {"r²SCAN+rVV10": {"top": {"ionisation_energy": 7.11, "electron_affinity": 2.72}, "bottom": {"ionisation_energy": 7.23, "electron_affinity": 2.84}, "gap": 4.39}, "one-shot HSE06": {"top": {"ionisation_energy": 7.85, "electron_affinity": 2.25}, "bottom": {"ionisation_energy": 7.97, "electron_affinity": 2.37}, "gap": 5.61}, "HSE06": {"top": {"ionisation_energy": 7.8, "electron_affinity": 2.3}, "bottom": {"ionisation_energy": 7.95, "electron_affinity": 2.45}, "gap": 5.5}}, "change_in_the_crystal's_ionisation_energy_from_the_bare_film_as_the_faces'_mean": {"r²SCAN+rVV10": -0.14, "one-shot HSE06": -0.14, "HSE06": -0.14, "methods_agree_on_the_sign": "yes"}}, "r²SCAN+rVV10_structure": {"about": "Coordinations are Hoppe's effective ones, with their weighted bond lengths. An anion's charge is Bader's, with its hydrogens'. A face's anions are those down to 1.2 Å under its outer layer of cations.", "space_group_within_0.05_A": "P1", "its_cut_leaves_two_like_faces": false, "the_crystal": {"coordination": 6.8, "bond_A": 2.148, "bader_charge_e": 2.68, "anions": ["8 O on 3 cations at 2.12 Å, -1.33 e", "8 O on 4 cations at 2.19 Å, -1.35 e"]}, "layers_of_cations_from_the_top": {"coordination": [5.6, 6.5, 5.5], "bond_A": [2.117, 2.145, 2.113], "bader_charge_e": [2.64, 2.67, 2.64]}, "spacings_between_them_A": [2.95, 3.019], "their_changes_from_the_crystal's_percent": [-0.5, 1.8], "each_face's_anions_and_any_foreign_ones_inside": {"top": ["3 O on 2 cations at 2.01 Å, -1.27 e", "8 O on 3 cations at 2.16 Å, -1.34 e", "4 O on 4 cations at 2.19 Å, -1.35 e"], "bottom": ["4 O on 2 cations at 2.01 Å, -1.26 e", "7 O on 3 cations at 2.15 Å, -1.34 e", "3 O on 4 cations at 2.22 Å, -1.35 e"]}, "cell_A": [[7.175, 0.0, 0.0], [7.143, 12.756, 0.0], [0.0, 0.0, 22.3]], "fractional_positions": {"O": "0.5751 0.3048 0.6872; 0.0628 0.6632 0.6750; 0.5363 0.9274 0.6701; 0.1080 0.3520 0.6700; 0.6369 0.6145 0.6690; 0.1121 0.8494 0.6677; 0.1036 0.1176 0.6657; 0.5753 0.1080 0.6593; 0.4735 0.5020 0.6453; 0.9466 0.0228 0.6095; 0.9981 0.5199 0.6094; 0.4625 0.7802 0.6042; 0.8603 0.3035 0.6011; 0.4343 0.2750 0.5911; 0.8408 0.8052 0.5904; 0.2734 0.6547 0.5569; 0.2500 0.1591 0.5544; 0.3014 0.9657 0.5511; 0.7315 0.4958 0.5439; 0.6927 0.9979 0.5418; 0.3268 0.4510 0.5384; 0.7862 0.1768 0.5347; 0.8039 0.6710 0.5326; 0.1077 0.8506 0.5292; 0.1100 0.3516 0.5074; 0.6488 0.8521 0.4719; 0.6546 0.3530 0.4692; 0.1363 0.6065 0.4611; 0.4793 0.6775 0.4581; 0.0882 0.1352 0.4564; 0.4772 0.1585 0.4546; 0.2429 0.9185 0.4497; 0.8535 0.0093 0.4282; 0.8893 0.5196 0.4238; 0.3278 0.3610 0.4181; 0.0060 0.7941 0.4134; 0.4995 0.5228 0.4008; 0.4488 0.0149 0.3965; 0.9093 0.3204 0.3704; 0.7188 0.2100 0.3578; 0.4597 0.8147 0.3562; 0.8477 0.6924 0.3538; 0.3093 0.1885 0.3325; 0.0913 0.0238 0.3313; 0.3083 0.6937 0.3302; 0.2687 0.4731 0.3287; 0.7919 0.9439 0.3286; 0.8040 0.5198 0.3128", "Zr": "0.3034 0.6831 0.6432; 0.2592 0.1956 0.6407; 0.2644 0.9384 0.6400; 0.3300 0.4108 0.6380; 0.7952 0.4560 0.6337; 0.7626 0.1858 0.6328; 0.7801 0.9413 0.6308; 0.8079 0.6819 0.6282; 0.9552 0.2671 0.5131; 0.4437 0.7976 0.5105; 0.9735 0.0118 0.5087; 0.0067 0.5141 0.5084; 0.9779 0.7599 0.5049; 0.4577 0.2820 0.4988; 0.4668 0.5343 0.4942; 0.4322 0.0333 0.4904; 0.6877 0.8575 0.3769; 0.5681 0.3702 0.3746; 0.1259 0.8936 0.3710; 0.1683 0.6219 0.3669; 0.6128 0.6425 0.3664; 0.6139 0.0991 0.3663; 0.0955 0.1477 0.3652; 0.0461 0.4143 0.3588"}}, "run_times": ["a crystal's r²SCAN+rVV10 relaxation in VASP, with steps from PET-MAD, 10 runs (12 to 24 atoms): 274 to 1,537 s each on 16 vCPUs (AMD EPYC, Intel Xeon).", "a search of the faces with the learned potential PET-MAD, 5 runs (36 to 72 atoms): 276 to 947 s each on 16 vCPUs (AMD EPYC, Intel Xeon).", "a film's r²SCAN+rVV10 relaxation in VASP, with steps from PET-MAD, 8 runs (36 to 72 atoms): 574 to 955 s each on 16 vCPUs (AMD EPYC, Intel Xeon).", "relaxations with the learned potential PET-MAD, 3 runs (36 to 72 atoms): 35 to 107 s each on 8 vCPUs (AMD EPYC).", "a film's single points in VASP, in r²SCAN+rVV10, r²SCAN, PBEsol and the LDA, with Bader's charges by critic2, 2 runs (36 to 72 atoms): 937 to 1,255 s each on 16 vCPUs (AMD EPYC).", "a film's one-shot HSE06 single point in VASP, after one in r²SCAN+rVV10 (72 atoms): 888 s on 32 vCPUs (AMD EPYC).", "a film's HSE06 single point in VASP, after one in r²SCAN+rVV10, 2 runs (36 to 72 atoms): 2,618 to 4,883 s each on 32 vCPUs (AMD EPYC).", "a crystal's single points in VASP, in r²SCAN+rVV10, r²SCAN, PBEsol and the LDA, with Bader's charges by critic2, 2 runs (12 to 24 atoms): 209 to 554 s each on 8 vCPUs (AMD EPYC, Intel Xeon).", "a crystal's one-shot HSE06 single point in VASP, after one in r²SCAN+rVV10 (24 atoms): 256 s on 16 vCPUs (Intel Xeon).", "a crystal's HSE06 single point in VASP, after one in r²SCAN+rVV10, 4 runs (12 to 24 atoms): 880 to 3,120 s each on 32 vCPUs (AMD EPYC, Intel Xeon).", "a crystal's single points in VASP, in r²SCAN+rVV10, r²SCAN, PBEsol and the LDA, with Bader's charges by critic2, 2 runs (12 atoms): 179 to 240 s each on 16 vCPUs (AMD EPYC).", "a crystal's one-shot HSE06 single point in VASP, after one in r²SCAN+rVV10, 3 runs (12 atoms): 171 to 297 s each on 8 vCPUs (AMD EPYC).", "a film's one-shot HSE06 single point in VASP, after one in r²SCAN+rVV10 (36 atoms): 523 s on 16 vCPUs (Intel Xeon).", "a crystal's r²SCAN+rVV10 relaxation in VASP, with steps from PET-MAD, 2 runs (12 atoms): 330 to 446 s each on 8 vCPUs (Intel Xeon)."]}